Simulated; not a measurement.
{"formula": "Mn2Pd8S", "space_group": "Immm", "property": "relaxed structure and formation energy", "method": {"name": "r²SCAN", "program": "dft", "known_error": "On magnetic metals in our tests, it missed measured formation enthalpies by 0.08 eV per atom and volumes by 2% on average. Its competing phases and elements may have used any of our builds. Put on one zero, their energies agreed within 0.13 meV per atom in nine of ten, but about one magnetic run in fifty ended in another state."}, "notes": ["A learned potential took the relaxation's first steps, and DFT finished it. No distortion of lower symmetry was looked for, except any that an order of spins or orbitals brings, so the crystal may be unstable against one.", "The hull is built from a list of measured and predicted phases of these elements, in the same method. Most of those were relaxed by a learned potential and then loosely by DFT, which in a few left the potential's cell as it was.", "In our tests the cohesive energies of 22 transition metals missed by 0.4 eV per atom on average, and a compound carries its elements' errors in proportion.", "The states at the Fermi level are averaged over about 0.1 eV.", "A label such as Pd1 counts that element's sites, in the structure's order.", "A non-collinear magnetic order, of which none was calculated, may be lower.", "r²SCAN can give a metal moments that are too large, or that the real one lacks, and can choose the wrong order."], "structure": {"cell": {"a": 4.489, "b": 5.599, "c": 13.278}, "sites": [["Mn", "4i", 0, 0, 0.1874], ["Pd", "4g", 0, 0.246, 0], ["Pd", "4j", 0.5, 0, 0.3111], ["Pd", "8l", 0, 0.2577, 0.3666], ["S", "2c", 0.5, 0.5, 0]], "relaxed_in": "r²SCAN", "before_relaxation": {"source": "a calculated one from the Alexandria database", "space_group": "Immm", "cell": {"a": 4.506, "b": 5.639, "c": 13.382}, "sites": [["Mn", "4i", 0, 0, 0.1873], ["Pd", "4g", 0, 0.247, 0], ["Pd", "4j", 0.5, 0, 0.3104], ["Pd", "8l", 0, 0.2576, 0.3665], ["S", "2c", 0.5, 0.5, 0]]}}, "values": {"formation_energy_eV_per_atom": -0.311, "energy_above_hull_meV_per_atom": 49, "cohesive_energy_eV_per_atom": 4.15, "band_gap_eV": 0.0, "states_at_fermi_level_per_eV_per_atom": 0.36, "unenhanced_sommerfeld_coefficient_mJ_per_K2_per_mol_of_atoms": 0.85, "density_g_per_cm3": 9.88, "volume_Å3_per_atom": 15.17, "magnetic_order": "antiferromagnetic", "kind_of_order_is_decided_in_this_method": true, "net_moment_μB_per_formula_unit": 0.0, "dimensions_of_bonding": 3, "is_polar": false, "nearest_neighbours_Å": {"Pd–S": 2.29, "Pd–Pd": 2.71, "Mn–Pd": 2.72}, "neighbours": {"Mn": "12 Pd at 2.72 to 2.84 Å [anticuboctahedron]", "Pd1": "2 S at 2.66 Å, 8 Pd at 2.75 to 2.88 Å and 2 Mn at 2.84 Å", "Pd2": "8 Pd (2 at 2.72, 4 at 2.77 and 2 at 2.88 Å) and 4 Mn (2 at 2.78 and 2 at 2.80 Å) [anticuboctahedron]", "Pd3": "1 S at 2.29 Å, 7 Pd at 2.71 to 2.89 Å and 3 Mn (2 at 2.72 and 1 at 2.78 Å)", "S": "8 Pd (4 at 2.29 and 4 at 2.66 Å) [SPd₈ cube]"}, "shortest_distances_of_other_pairs_Å": {"Mn–Mn": 3.95}, "lowest_mixture_of_other_formulas": [{"formula": "MnPd5S", "space_group": "P4/mmm", "share_of_atoms": 0.636, "formation_energy_eV_per_atom": -0.356, "structure_is_from": "Alexandria"}, {"formula": "MnPd3", "space_group": "I4/mmm", "share_of_atoms": 0.364, "formation_energy_eV_per_atom": -0.364, "structure_is_from": "the Materials Project"}], "energy_above_that_mixture_meV_per_atom": 49}, "notes_on_the_results": {"notes": ["The formation energy is relative to antiferromagnetic δ-Mn (lower in r²SCAN than its usual form), fcc Pd (ferromagnetic in r²SCAN, unlike the real metal; the moments lower that metal by about 10 meV per Pd atom) and orthorhombic S₈.", "Another structure of this formula, one built by analogy with a form of Pd₈In₂Se, in space group P4/mmm, lies 48 meV per atom below the crystal. That structure has a formation energy of −0.359 eV per atom and 15.0 Å³ per atom, and is listed with 11 atoms in its primitive cell. On its own mesh of k-points, that structure's gap is zero in r²SCAN (a full calculation may find another magnetic order)."]}, "run_times": {"relaxation_and_ground_state": ["The learned potential PET-OMat, first guess at the structure, which DFT may not use (11 atoms): 7 s on 4 vCPUs (AMD EPYC).", "r²SCAN single point (11 atoms, 64 k-points, spin-polarised): 22 s on 4 vCPUs (Intel Xeon).", "r²SCAN single point, 15 runs (spin-polarised): from 10 s (11 atoms, 480 k-points, light settings) to 80 s (22 atoms, 216 k-points, light settings) on 16 vCPUs, summing to 9.2 min.", "r²SCAN relaxation, 2 runs (spin-polarised): 26 s (11 atoms, 240 k-points, 6 steps) and 53 s (22 atoms, 270 k-points, 4 steps) on 16 vCPUs (Intel Xeon).", "r²SCAN single point with band energies (22 atoms, 270 k-points, bands at 152 k-points, spin-polarised): 1.9 min on 16 vCPUs (Intel Xeon).", "Together these used 3.3 vCPU-hours."]}}